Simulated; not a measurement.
{"formula": "CsRb2ScI6", "space_group": "R3", "property": "Bader charges", "method": {"name": "r²SCAN+rVV10, with Bader's analysis of the density", "program": "our DFT code", "known_error": "In our tests on over 100 crystals, our DFT code's and VASP's mean charges of an element differed by 0.01 e in the median, and by about 0.3 e at most, in perchlorates, where our DFT code's match a calculation with all the electrons."}, "notes": ["A Bader charge is not an oxidation state: in a salt it's usually smaller, and in an alloy it also counts how the atoms share the space.", "Our own script averages the atoms' charges, and gives any maximum of the density on a bond between two like atoms of a non-metal or metalloid to those atoms.", "The values leave out spin–orbit coupling.", "The remaining notes are on the crystal's structure and ground state.", "The gap of a halide in r²SCAN+rVV10 is typically 25 to 35% too narrow, by our tests.", "With spin–orbit coupling a gap in r²SCAN+rVV10 is usually too narrow, so it needn't be nearer the real one than the gap without."], "structure": {"cell": {"a": 8.953, "c": 21.205}, "sites": [["Cs", "3a", 0, 0, 0], ["Rb", "3a", 0, 0, 0.2117], ["Rb", "3a", 0, 0, 0.7292], ["Sc", "3a", 0, 0, 0.5099], ["I", "9b", 0.0157, 0.7481, 0.5914], ["I", "9b", 0.0865, 0.3807, 0.1003]], "relaxed_in": "r²SCAN+rVV10", "starting_structure": "a calculated one from the Alexandria database"}, "values": {"mean_charges_e": {"Cs": 0.81, "Rb": 0.85, "Sc": 1.83, "I": -0.72}, "mean_basin_volumes_Å3": {"Cs": 39.8, "Rb": 31.0, "Sc": 11.5, "I": 56.7}}, "ground_state": {"method": "r²SCAN+rVV10", "program": "our DFT code", "energy_above_hull_meV_per_atom": 73, "magnetic_order": "none"}, "notes_on_the_results": {"notes": ["The basins leave out 8% of the cell, where the density is under 0.001 electrons per bohr³."]}, "run_times": {"this_property": ["Our DFT code, r²SCAN+rVV10 single point with Bader charges (10 atoms, 98 k-points): 53 s on 4 vCPUs (Intel Xeon)."]}}